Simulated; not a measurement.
{"formula": "CaMgPd2", "space_group": "P4/mmm", "property": "relaxed structure and formation energy", "method": {"name": "r²SCAN", "program": "dft", "known_error": "On alloys and other crystals with few anions or none in our tests, it missed measured formation enthalpies by 0.05 eV per atom and volumes by 1.5% on average. Its competing phases and elements may have used any of our builds. Put on one zero, their energies agreed within 0.13 meV per atom in nine of ten, but about one magnetic run in fifty ended in another state."}, "notes": ["A learned potential took the relaxation's first steps, and DFT finished it. No distortion of lower symmetry was looked for, except any that an order of spins or orbitals brings, so the crystal may be unstable against one.", "The hull is built from a list of measured and predicted phases of these elements, in the same method. Most of those were relaxed by a learned potential and then loosely by DFT, which in a few left the potential's cell as it was.", "In our tests the cohesive energies of 22 transition metals missed by 0.4 eV per atom on average, and a compound carries its elements' errors in proportion.", "The states at the Fermi level are averaged over about 0.1 eV.", "The formation energy is relative to fcc Ca, hcp Mg and fcc Pd (ferromagnetic in r²SCAN, unlike the real metal; the moments lower that metal by about 10 meV per Pd atom).", "Our list of phases has no other structure of this formula, so none was compared."], "structure": {"cell": {"a": 4.699, "c": 3.346}, "sites": [["Ca", "1a", 0, 0, 0], ["Mg", "1c", 0.5, 0.5, 0], ["Pd", "2e", 0, 0.5, 0.5]], "relaxed_in": "r²SCAN", "before_relaxation": {"source": "a calculated one from the Alexandria database", "space_group": "P4/mmm", "cell": {"a": 4.748, "c": 3.361}, "sites": [["Ca", "1a", 0, 0, 0], ["Mg", "1c", 0.5, 0.5, 0], ["Pd", "2e", 0, 0.5, 0.5]]}}, "values": {"formation_energy_eV_per_atom": -0.629, "energy_above_hull_meV_per_atom": 65, "cohesive_energy_eV_per_atom": 3.63, "band_gap_eV": 0.0, "states_at_fermi_level_per_eV_per_atom": 0.3, "unenhanced_sommerfeld_coefficient_mJ_per_K2_per_mol_of_atoms": 0.7, "density_g_per_cm3": 6.23, "volume_Å3_per_atom": 18.47, "magnetic_order": "none", "dimensions_of_bonding": 3, "is_polar": false, "nearest_neighbours_Å": {"Ca–Pd": 2.88, "Mg–Pd": 2.88}, "neighbours": {"Ca": "8 Pd at 2.88 Å, 4 Mg at 3.32 Å and 2 Ca at 3.35 Å", "Mg": "8 Pd at 2.88 Å, 4 Ca at 3.32 Å and 2 Mg at 3.35 Å", "Pd": "4 Ca at 2.88 Å, 4 Mg at 2.88 Å and 6 Pd (4 at 3.32 and 2 at 3.35 Å)"}, "lowest_mixture_of_other_formulas": [{"formula": "Ca2MgPd3", "space_group": "R-3m", "share_of_atoms": 0.75, "formation_energy_eV_per_atom": -0.687, "structure_is_from": "Alexandria"}, {"formula": "MgPd", "space_group": "Pm-3m", "share_of_atoms": 0.25, "formation_energy_eV_per_atom": -0.717, "structure_is_from": "the Materials Project"}], "energy_above_that_mixture_meV_per_atom": 65}, "notes_on_the_results": {"notes": ["No lower state came from starting with parallel spins.", "Its electrons could fill whole bands, but these overlap the next by at least 1.61 eV."]}, "run_times": {"relaxation_and_ground_state": ["The learned potential PET-MAD, first guess at the structure, which DFT may not use (4 atoms): 12 s on 4 vCPUs (Intel Xeon).", "r²SCAN single point, 4 runs (4 atoms): from 6 s (432 k-points, light settings) to 15 s (432 k-points, spin-polarised, light settings) on 4 vCPUs (Intel Xeon), summing to 42 s.", "r²SCAN relaxation (4 atoms, 504 k-points, 5 steps): 12 s on 4 vCPUs (Intel Xeon).", "r²SCAN relaxation (4 atoms, 2,744 k-points, 6 steps): 6 s on 16 vCPUs (AMD EPYC).", "r²SCAN single point with band energies (4 atoms, 588 k-points, bands at 265 k-points): 11 s on 4 vCPUs (Intel Xeon).", "Together these used 6.7 vCPU-minutes."]}}